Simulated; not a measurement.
{"formula": "Y3Mn2Co7", "space_group": "R-3m", "property": "orbital make-up of the electronic states", "method": {"name": "r²SCAN, with Löwdin's projections of the states", "program": "our DFT code", "known_error": "In our tests on 61 crystals, our DFT code and VASP agreed within 0.05 eV on a centre and 1 point on a share nine times in ten, but another choice of orbitals often changes a share by 10 to 60% of itself, and typically moves a centre by 0.1 eV, or by 0.3 for an early metal's d and 0.7 for a metal's p."}, "notes": ["Our DFT code projects the states on free atoms' orbitals, made orthogonal by Löwdin's method, and our own script averages over energy, so counts and shares are approximate.", "A shell's centre is the mean energy of the middle 80% of its filled states, over all its element's atoms, and its marks are the means around their 10% and 90% points. Its count includes its share of the bonds, so a formally empty shell has one too.", "Energies are from the Fermi level, and states are counted down to −12 eV, or −17 for Y 4d. A shell may have gaps between its marks, so its centre is a mean and needn't be a level. Weight in a distant band can pull a mark far out, and the centre too.", "Densities of states are of both spins, and are converged to about 5%, except beside narrow peaks and in dips. Those at the Fermi level are averaged over about 0.1 eV, so beside a steep edge they take in its tail.", "The rest of the states lies in shells that aren't named, such as most elements' outer s, or in no orbital, as between the atoms. Most metals' empty p shells aren't projected on, so their neighbours' counts and shares take in part of that weight.", "The d shell of Y is wide enough to take in part of the neighbours' states, so its weight in the filled states and at the Fermi level can be too high.", "The remaining notes are on the crystal's structure and ground state.", "r²SCAN puts the magnetic metals Cr, Fe and Co too low in energy beside many of their compounds, so one that has been made can seem unstable, most of all where that element is among its competing phases.", "r²SCAN can give a metal moments that are too large, or that the real one lacks, and can choose the wrong order."], "structure": {"cell": {"a": 5.138, "c": 23.871}, "sites": [["Y", "3a", 0, 0, 0], ["Y", "6c", 0, 0, 0.1406], ["Mn", "6c", 0, 0, 0.3326], ["Co", "3b", 0, 0, 0.5], ["Co", "18h", 0.1677, 0.8323, 0.2487]], "relaxed_in": "r²SCAN", "starting_structure": "a calculated one from the Alexandria database"}, "values": {"filled_shells": {"Y 4d": {"electrons_per_atom": 2.3, "centre_eV": -2.38, "lower_mark_eV": -4.6, "upper_mark_eV": -0.6}, "Mn 3d": {"electrons_per_atom": 5.7, "centre_eV": -2.34, "lower_mark_eV": -4.0, "upper_mark_eV": -0.9}, "Co 3d": {"electrons_per_atom": 7.8, "centre_eV": -2.3, "lower_mark_eV": -3.9, "upper_mark_eV": -0.8}}, "states_at_the_fermi_level_per_eV_per_atom": 0.6, "mean_states_per_eV_per_atom_in_ranges_from_the_fermi_level": {"−1.5 to 0 eV": 1.17, "−0.3 to 0 eV": 0.65, "0 to 0.3 eV": 0.67, "0 to 1.5 eV": 0.89}, "shares_at_the_fermi_level_percent": {"Co 3d": 65, "Y 4d": 14, "Mn 3d": 6, "the rest": 15}, "states_at_the_fermi_level_per_eV_per_atom_of_its_element": {"Y 4d": 0.34, "Mn 3d": 0.21, "Co 3d": 0.67}}, "ground_state": {"method": "r²SCAN", "program": "our DFT code", "energy_above_hull_meV_per_atom": 35, "magnetic_order": "ferromagnetic"}, "notes_on_the_results": {"notes": ["Within 1.5 eV of the Fermi level the density of states, per eV and atom and averaged over about 0.1 eV, is highest (1.99) at the lower end of that range. Within 1.5 eV of the Fermi level it is lowest (0.60) at the Fermi level."]}, "run_times": {"this_property": ["Our DFT code, r²SCAN single point with density of states (12 atoms, 8×8×8 k-mesh, 15×15×15 k-mesh for the density of states, spin-polarised): 84 s on 16 vCPUs (AMD EPYC)."]}}